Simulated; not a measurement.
{"formula": "C17H11CoN3O4", "space_group": "Pc", "property": "electric field gradients and quadrupole couplings", "method": {"name": "r²SCAN+rVV10", "program": "dft", "known_error": "In our tests on 74 crystals, none a known magnet or with a U, 83 quadrupole couplings lay typically 10% from the measured ones, but small ones can be far off, and in four salts with nearly degenerate d orbitals Fe's Mössbauer splittings were mostly 1.6 to 3 times too large."}, "notes": ["The gradients are for atoms at rest. Vzz is the tensor's principal value of largest size. A coupling is the size of eQVzz/h, for the isotope's tabulated quadrupole moment Q (Stone, IAEA, INDC(NDS)-0833, 2021). A site's number counts its element's sites in the structure's order.", "The gradients are those of the magnetic state, whose order, uneven filling of the orbitals or slight distortion can give a site a gradient or an asymmetry that the structure's symmetry forbids. Where it makes a site's atoms differ, the largest is given. An NQR line leaves out the hyperfine field of that order, which would split it.", "Our tests had no ²H, and no ¹⁴N in a molecule. Where water or a CH₃, NH₃ or NH₄ group turns, a measured coupling is an average, and can be far smaller.", "The remaining notes are on the crystal's structure and ground state.", "Without a U, the gap in r²SCAN+rVV10 of a compound with moments on an open d shell can be several times too narrow.", "r²SCAN+rVV10 can choose the wrong magnetic order, or give one to a crystal that really has none."], "caution": "Some of these results are doubtful; see the notes after them.", "structure": {"cell": {"a": 7.526, "b": 9.268, "c": 12.096, "beta": 122.24}, "sites": [["Co", "2a", 0.0005, 0.2481, 0.0012], ["C", "2a", 0.0241, 0.298, 0.4646], ["C", "2a", 0.1416, 0.0843, 0.2544], ["C", "2a", 0.1525, 0.2457, 0.5907], ["C", "2a", 0.1774, 0.4849, 0.6693], ["C", "2a", 0.1762, 0.0945, 0.9166], ["C", "2a", 0.2308, 0.3405, 0.6955], ["C", "2a", 0.2717, 0.006, 0.8585], ["C", "2a", 0.4134, 0.1521, 0.2307], ["C", "2a", 0.4827, 0.0184, 0.8978], ["C", "2a", 0.5532, 0.0632, 0.3322], ["C", "2a", 0.6069, 0.3438, 0.5846], ["C", "2a", 0.625, 0.4927, 0.5825], ["C", "2a", 0.637, 0.1073, 0.0136], ["C", "2a", 0.7109, 0.2733, 0.7045], ["C", "2a", 0.746, 0.4336, 0.1997], ["C", "2a", 0.8453, 0.4885, 0.816], ["C", "2a", 0.9781, 0.4449, 0.4458], ["O", "2a", 0.0284, 0.042, 0.9245], ["O", "2a", 0.2393, 0.2222, 0.9528], ["O", "2a", 0.6602, 0.0773, 0.1203], ["O", "2a", 0.735, 0.2044, 0.9924], ["N", "2a", 0.0555, 0.4634, 0.048], ["N", "2a", 0.2089, 0.1608, 0.1894], ["N", "2a", 0.8269, 0.344, 0.8171], ["H", "2a", -0.024, 0.0917, 0.2197], ["H", "2a", 0.1898, 0.1317, 0.6052], ["H", "2a", 0.2329, 0.4361, 0.2472], ["H", "2a", 0.3293, 0.3038, 0.7955], ["H", "2a", 0.4632, 0.2146, 0.1766], ["H", "2a", 0.5145, 0.2816, 0.4957], ["H", "2a", 0.5482, 0.4469, -0.0082], ["H", "2a", 0.7145, 0.0556, 0.3581], ["H", "2a", 0.7023, 0.1569, 0.7106], ["H", "2a", 0.7623, 0.3176, 0.1985], ["H", "2a", 0.9624, 0.2242, 0.3829]], "relaxed_in": "r²SCAN+rVV10", "starting_structure": "a measured one from the Crystallography Open Database"}, "values": {"sites": {"Co": {"Vzz_1e21_V_per_m2": -12.7, "asymmetry": 0.8, "Vzz_axis": "at 86° to its shortest bond (to O)", "isotope": "59Co", "quadrupole_coupling_size_MHz": 129, "highest_NQR_line_MHz": 25.7}, "C1": {"Vzz_1e21_V_per_m2": 3.11, "asymmetry": 0.15}, "C2": {"Vzz_1e21_V_per_m2": 3.42, "asymmetry": 0.86}, "C3": {"Vzz_1e21_V_per_m2": 4.03, "asymmetry": 0.03}, "C4": {"Vzz_1e21_V_per_m2": 2.9, "asymmetry": 0.83}, "C5": {"Vzz_1e21_V_per_m2": 3.41, "asymmetry": 0.24}, "C6": {"Vzz_1e21_V_per_m2": 3.32, "asymmetry": 0.08}, "C7": {"Vzz_1e21_V_per_m2": 2.33, "asymmetry": 0.33}, "C8": {"Vzz_1e21_V_per_m2": 3.43, "asymmetry": 0.8}, "C9": {"Vzz_1e21_V_per_m2": 3.77, "asymmetry": 0.14}, "C10": {"Vzz_1e21_V_per_m2": 3.15, "asymmetry": 0.18}, "C11": {"Vzz_1e21_V_per_m2": 3.05, "asymmetry": 0.12}, "C12": {"Vzz_1e21_V_per_m2": 3.87, "asymmetry": 0.03}, "C13": {"Vzz_1e21_V_per_m2": 3.42, "asymmetry": 0.33}, "C14": {"Vzz_1e21_V_per_m2": 3.28, "asymmetry": 0.82}, "C15": {"Vzz_1e21_V_per_m2": 3.16, "asymmetry": 0.16}, "C16": {"Vzz_1e21_V_per_m2": 2.31, "asymmetry": 0.84}, "C17": {"Vzz_1e21_V_per_m2": 2.41, "asymmetry": 0.9}, "O1": {"Vzz_1e21_V_per_m2": -10.3, "asymmetry": 0.74, "isotope": "17O", "quadrupole_coupling_size_MHz": 6.39, "highest_NQR_line_MHz": 1.76}, "O2": {"Vzz_1e21_V_per_m2": -9.7, "asymmetry": 0.83, "isotope": "17O", "quadrupole_coupling_size_MHz": 6.01, "highest_NQR_line_MHz": 1.63}, "O3": {"Vzz_1e21_V_per_m2": -13.1, "asymmetry": 0.27, "isotope": "17O", "quadrupole_coupling_size_MHz": 8.09, "highest_NQR_line_MHz": 2.39}, "O4": {"Vzz_1e21_V_per_m2": -12.5, "asymmetry": 0.82, "isotope": "17O", "quadrupole_coupling_size_MHz": 7.74, "highest_NQR_line_MHz": 2.11}, "N1": {"Vzz_1e21_V_per_m2": -6.98, "asymmetry": 0.09, "isotope": "14N", "quadrupole_coupling_size_MHz": 3.45, "highest_NQR_line_MHz": 2.66}, "N2": {"Vzz_1e21_V_per_m2": -6.89, "asymmetry": 0.2, "isotope": "14N", "quadrupole_coupling_size_MHz": 3.41, "highest_NQR_line_MHz": 2.72}, "N3": {"Vzz_1e21_V_per_m2": -7.4, "asymmetry": 0.15, "isotope": "14N", "quadrupole_coupling_size_MHz": 3.66, "highest_NQR_line_MHz": 2.87}, "H1": {"Vzz_1e21_V_per_m2": 2.54, "asymmetry": 0.06, "isotope": "2H", "quadrupole_coupling_size_MHz": 0.176, "highest_NQR_line_MHz": 0.134}, "H2": {"Vzz_1e21_V_per_m2": 2.84, "asymmetry": 0.03, "isotope": "2H", "quadrupole_coupling_size_MHz": 0.196, "highest_NQR_line_MHz": 0.148}, "H3": {"Vzz_1e21_V_per_m2": 2.82, "asymmetry": 0.07, "isotope": "2H", "quadrupole_coupling_size_MHz": 0.195, "highest_NQR_line_MHz": 0.15}, "H4": {"Vzz_1e21_V_per_m2": 2.82, "asymmetry": 0.08, "isotope": "2H", "quadrupole_coupling_size_MHz": 0.195, "highest_NQR_line_MHz": 0.15}, "H5": {"Vzz_1e21_V_per_m2": 2.81, "asymmetry": 0.07, "isotope": "2H", "quadrupole_coupling_size_MHz": 0.194, "highest_NQR_line_MHz": 0.149}, "H6": {"Vzz_1e21_V_per_m2": 2.89, "asymmetry": 0.06, "isotope": "2H", "quadrupole_coupling_size_MHz": 0.2, "highest_NQR_line_MHz": 0.153}, "H7": {"Vzz_1e21_V_per_m2": 2.86, "asymmetry": 0.04, "isotope": "2H", "quadrupole_coupling_size_MHz": 0.198, "highest_NQR_line_MHz": 0.151}, "H8": {"Vzz_1e21_V_per_m2": 2.75, "asymmetry": 0.06, "isotope": "2H", "quadrupole_coupling_size_MHz": 0.19, "highest_NQR_line_MHz": 0.145}, "H9": {"Vzz_1e21_V_per_m2": 2.67, "asymmetry": 0.06, "isotope": "2H", "quadrupole_coupling_size_MHz": 0.184, "highest_NQR_line_MHz": 0.141}, "H10": {"Vzz_1e21_V_per_m2": 2.75, "asymmetry": 0.06, "isotope": "2H", "quadrupole_coupling_size_MHz": 0.19, "highest_NQR_line_MHz": 0.145}, "H11": {"Vzz_1e21_V_per_m2": 2.84, "asymmetry": 0.04, "isotope": "2H", "quadrupole_coupling_size_MHz": 0.196, "highest_NQR_line_MHz": 0.149}}}, "ground_state": {"method": "r²SCAN+rVV10", "program": "dft", "energy_above_hull_meV_per_atom": 212, "magnetic_order": "ferromagnetic", "kind_of_order_is_decided_in_this_method": false}, "notes_on_the_results": {"notes": ["By Löwdin's projections, Co's d orbitals hold 7.26 electrons, and dxy + dx²−y² − (dxz + dyz)/2 − dz² is −0.38, with z along the axis of Vzz. These counts move charge from anions to cations, so they compare only between sites with like neighbours, and to about 0.03 electron. A positive imbalance makes Vzz more positive, but uneven p orbitals, which aren't counted, often outweigh it.", "Where the asymmetry is near 1, Vzz's sign and axis say little.", "The remaining notes are on the crystal's structure and ground state.", "The magnetic order is undecided, since the lowest states are too close to rank with confidence. The spins lie 7.5 Å or more apart and hardly couple, so they would be paramagnetic at all but the lowest temperatures."]}, "run_times": {"this_property": ["r²SCAN+rVV10 single point with electric field gradients (72 atoms, 64 k-points, spin-polarised): 3.6 min on 16 vCPUs (AMD EPYC).", "r²SCAN+rVV10 single point (72 atoms, 64 k-points, spin-polarised): 4.1 min on 16 vCPUs (AMD EPYC).", "Together these used 2.0 vCPU-hours."]}}